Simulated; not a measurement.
{"material": "amorphous SiO₂/largely crystalline HfO₂ with an oxide layer of Sn, at 3.6×10¹⁴ cations/cm²", "family": "thinner and thicker dipole layers between amorphous silica and largely crystalline hafnia", "design": {"dopant": "Sn", "codopant": null, "share": 50, "cations": 4}, "added_cations_1e14_per_cm2": {"Sn": 3.63}, "method": "Learned potentials made this structure. NEP89 quenched the two films, and PET-MAD relaxed them, and then, with every mass set to 25 u, melted the middle of the stack at 5000 K, held it at 3200 K for 4.5 ps, cooled it to 1400 K in 9 ps and then to 100 K, and relaxed it. r²SCAN at 500 eV (PAW, Γ point, dipole correction) then relaxed it for up to 12 steps, towards 0.12 eV/Å. Atoms tagged 0 stayed where the potentials put them, and those tagged 2 moved as one body. The undoped stacks' and crystalline oxides' values were calculated beforehand in the DFT code, with the same PAW files. A threshold shift is the vacuum step of a blank, which is the same stack with a layer of HfO₂, less this stack's. The blank's layer has as many cations as this one. What HSE06 adds to the blank is taken from a blank with eight. No cell was tested for whether bonds still join the silica to the hafnia.", "check_against_measurements": "At this dose the method failed its check. With La, Al and Y, mean shifts from the blank were 0.165 V off, where predicting no shift gives 0.166, though the three came out in the measured order. From the stack with no layer, which wasn't the check's zero, they were 0.05 V off. The measured values were interpolated or scaled from other doses, and the other elements and quantities are unchecked at this one. No measured shift was compared for Sn.", "limits": "There is no silicon channel, gate metal or fixed charge, and the layer was put at the interface by hand. The potentials have no explicit long-range electrostatics. PET-MAD's energies favour large dipoles more than r²SCAN's do, so it probably exaggerates differences between layers. The slab's free faces can set its gap. The melt's height is fixed by an assumed volume for each oxide, which the added thickness mostly repeats.", "note": "This is one small glass. Its step scatters from glass to glass by 0.6 to 1.2 V, depending on the layer, so only the mean of many is a prediction. A state's shares are as the DFT code divides it among the atoms, and another division would give other shares.", "zero_of_the_shifts": "The blank only adds HfO₂ to HfO₂, which should shift nothing, yet its vacuum step lies 0.21 ± 0.05 V from that of the stack with no layer, for an unknown cause. So the zero of these shifts is unsure by about that much, and those from the blank were mostly more negative than the measured ones. This layer's mean shift is negative from the blank and positive from the stack with no layer, so the calculation doesn't show which way it moves a threshold.", "threshold_shift_of_all_cells_V": {"mean": -0.082, "standard_error": 0.066, "cells": 118, "mean_from_the_stack_with_no_layer": 0.111}, "r2SCAN": {"vacuum_step_hafnia_less_silica_eV": -1.714, "slab_gap_eV": 3.168, "highest_filled_state_shares": {"Si": 0.0, "O": 0.95, "Hf": 0.05, "Sn": 0.0}, "lowest_empty_state_shares": {"Si": 0.0, "O": 0.52, "Hf": 0.14, "Sn": 0.34}, "threshold_shift_V": 0.533, "largest_force_left_eV_per_angstrom": 0.113, "dopants": {"Sn": {"effective_coordination_number": 4.73, "oxygen_bond_angstrom": 2.015, "share_of_its_oxygens_on_Si": 0.19, "share_of_its_oxygens_on_Hf": 0.81}}, "Si_O_Si_bridges": 45, "oxygens_on_one_Si": 6, "O_O_bonds": 0}, "structure_from_the_learned_potentials": {"cell_angstrom": [10.5, 10.5, 28.0], "elements": "Si O O O O O O O O O Si Si O Si O O O O O Si O O Si Si Si O O Si O O O O O Si Si Si Si O O O Si O Si O O Si O Si O O O O O O O Si Si O O Si O Si Si O O Si O O O O O Si Hf Hf O Hf Hf O O O Hf O Hf O O O O O O O O O O O Hf Hf O O O O O O O O O O O Hf O O O Hf O Hf Hf O Hf O O Hf O Hf Hf O O Hf O O Hf O O Hf Hf O Hf O O O Hf O Hf O O Hf O O O Sn Sn O O O O Sn O Sn", "tags": "010010000000111110100001100110100011110101010110101010110010011000011110111212122212222222211122112221121221121212111212122211122111212111121221111111111111", "positions_angstrom": [[1.001, 0.464, 6.225], [1.266, 9.432, 9.938], [0.733, 9.462, 5.599], [10.414, 1.648, 5.884], [2.554, 7.269, 10.269], [9.079, 9.995, 8.562], [3.467, 5.588, 7.438], [7.79, 6.24, 5.237], [2.524, 7.428, 5.612], [0.857, 7.606, 7.55], [3.625, 1.691, 6.689], [9.263, 5.832, 5.82], [9.973, 2.408, 12.264], [2.715, 8.9, 10.469], [7.254, 2.073, 12.549], [6.231, 4.016, 11.164], [7.45, 6.534, 11.467], [1.061, 4.887, 7.787], [2.995, 8.961, 12.112], [0.24, 6.236, 8.18], [2.949, 3.075, 7.176], [9.174, 3.035, 7.917], [0.988, 7.881, 5.948], [7.573, 4.966, 11.187], [2.616, 3.696, 11.056], [4.939, 6.402, 5.289], [7.831, 2.153, 5.859], [0.557, 1.44, 11.614], [0.113, 6.448, 9.762], [4.55, 7.909, 7.369], [5.229, 1.51, 10.494], [6.599, 3.22, 7.917], [0.977, 0.293, 7.831], [2.572, 4.368, 8.05], [8.629, 2.918, 12.983], [0.134, 10.344, 9.129], [1.263, 6.443, 10.909], [7.401, 8.994, 10.414], [10.41, 6.859, 5.227], [5.482, 8.094, 12.016], [3.802, 6.824, 6.404], [7.733, 2.252, 10.042], [9.294, 2.764, 6.293], [8.164, 4.775, 9.674], [5.089, 1.95, 6.021], [6.531, 7.711, 10.896], [3.058, 3.959, 9.518], [7.906, 3.385, 8.894], [1.883, 2.26, 11.194], [3.947, 0.714, 7.922], [0.911, 0.298, 12.719], [9.305, 6.053, 7.444], [10.346, 0.949, 10.251], [6.349, 5.993, 7.399], [1.566, 4.904, 11.289], [6.495, 2.387, 11.098], [7.565, 9.588, 8.893], [6.233, 4.165, 5.462], [3.415, 6.475, 12.967], [6.339, 5.727, 5.792], [6.504, 0.295, 8.667], [4.921, 0.443, 9.23], [4.11, 7.967, 12.808], [2.498, 0.951, 5.777], [7.126, 8.416, 7.874], [6.422, 2.822, 6.33], [9.533, 4.225, 5.568], [0.692, 7.074, 12.279], [5.673, 7.117, 9.661], [3.86, 3.726, 12.054], [4.046, 9.677, 9.865], [5.906, 7.376, 8.104], [1.514, 3.201, 18.565], [8.677, 3.764, 18.32], [4.984, 1.666, 17.368], [8.695, 7.139, 22.344], [3.266, 5.564, 17.219], [1.691, 8.393, 20.76], [3.481, 9.197, 19.039], [1.694, 0.418, 20.954], [3.444, 9.805, 21.243], [5.193, 8.393, 20.762], [6.55, 6.01, 16.314], [10.447, 5.989, 22.767], [3.443, 3.182, 22.714], [8.694, 5.666, 20.958], [10.444, 8.429, 22.716], [5.192, 3.142, 20.758], [6.94, 3.181, 22.714], [6.943, 8.431, 22.719], [3.445, 0.742, 22.768], [2.229, 6.676, 18.406], [4.109, 2.896, 14.927], [3.241, 0.048, 15.042], [3.444, 4.554, 21.243], [10.444, 9.804, 21.246], [10.438, 9.579, 19.168], [1.206, 1.648, 15.243], [10.444, 3.18, 22.712], [6.943, 0.742, 22.773], [1.694, 3.144, 20.758], [6.827, 9.793, 19.131], [1.909, 9.22, 16.671], [3.444, 5.991, 22.77], [7.112, 7.343, 18.184], [8.693, 8.393, 20.762], [5.196, 0.417, 20.954], [1.322, 10.282, 14.55], [5.549, 5.445, 14.678], [5.193, 5.668, 20.955], [4.495, 8.454, 14.268], [6.943, 9.804, 21.248], [2.277, 1.544, 17.987], [1.695, 7.138, 22.342], [3.746, 8.654, 16.004], [8.124, 4.906, 16.826], [5.386, 3.29, 18.607], [8.693, 0.417, 20.959], [7.32, 2.199, 18.186], [5.194, 1.889, 22.342], [6.909, 4.462, 19.193], [8.694, 1.889, 22.343], [5.193, 7.139, 22.344], [6.942, 5.992, 22.768], [3.399, 4.157, 19.024], [5.386, 8.345, 18.676], [8.334, 9.968, 17.008], [10.444, 0.741, 22.768], [1.695, 1.89, 22.341], [10.462, 5.65, 15.106], [1.938, 4.455, 14.092], [1.594, 8.538, 18.537], [6.942, 4.554, 21.243], [2.121, 3.929, 16.714], [10.445, 4.554, 21.242], [2.716, 6.753, 15.602], [10.41, 4.406, 19.185], [10.079, 7.622, 17.555], [8.674, 8.696, 18.53], [1.696, 5.668, 20.951], [0.31, 3.528, 15.356], [3.44, 8.432, 22.713], [8.693, 3.143, 20.759], [3.215, 1.757, 16.169], [5.132, 4.621, 17.192], [9.066, 2.966, 14.536], [0.432, 8.378, 14.609], [1.506, 6.436, 13.964], [6.69, 0.498, 17.398], [7.706, 7.314, 15.318], [5.337, 9.553, 16.971], [4.717, 7.128, 17.148], [10.25, 2.963, 17.194], [9.582, 7.33, 15.675], [8.472, 4.434, 12.415], [4.021, 4.52, 13.827]]}, "structure_after_r2SCAN": {"cell_angstrom": [10.5, 10.5, 28.0], "elements": "Si O O O O O O O O O Si Si O Si O O O O O Si O O Si Si Si O O Si O O O O O Si Si Si Si O O O Si O Si O O Si O Si O O O O O O O Si Si O O Si O Si Si O O Si O O O O O Si Hf Hf O Hf Hf O O O Hf O Hf O O O O O O O O O O O Hf Hf O O O O O O O O O O O Hf O O O Hf O Hf Hf O Hf O O Hf O Hf Hf O O Hf O O Hf O O Hf Hf O Hf O O O Hf O Hf O O Hf O O O Sn Sn O O O O Sn O Sn", "tags": "010010000000111110100001100110100011110101010110101010110010011000011110111212122212222222211122112221121221121212111212122211122111212111121221111111111111", "positions_angstrom": [[1.001, 0.464, 6.225], [1.223, 9.503, 9.939], [0.733, 9.462, 5.599], [10.414, 1.648, 5.884], [2.479, 7.36, 10.319], [9.079, 9.995, 8.562], [3.467, 5.588, 7.438], [7.79, 6.24, 5.237], [2.524, 7.428, 5.612], [0.857, 7.606, 7.55], [3.625, 1.691, 6.689], [9.263, 5.832, 5.82], [9.68, 2.34, 12.374], [2.679, 8.99, 10.446], [6.991, 2.187, 12.552], [6.075, 4.085, 11.024], [7.286, 6.588, 11.469], [1.061, 4.887, 7.787], [2.914, 9.196, 12.054], [0.24, 6.236, 8.18], [2.949, 3.075, 7.176], [9.174, 3.035, 7.917], [0.988, 7.881, 5.948], [7.416, 5.04, 11.092], [2.455, 3.882, 11.131], [4.939, 6.402, 5.289], [7.831, 2.153, 5.859], [0.389, 1.558, 11.674], [0.038, 6.527, 9.738], [4.55, 7.909, 7.369], [5.146, 1.546, 10.44], [6.599, 3.22, 7.917], [0.977, 0.293, 7.831], [2.572, 4.368, 8.05], [8.36, 3.024, 12.976], [0.112, 10.409, 9.136], [1.131, 6.62, 10.928], [7.287, 9.036, 10.43], [10.41, 6.859, 5.227], [5.318, 8.12, 12.109], [3.802, 6.824, 6.404], [7.681, 2.298, 10.079], [9.294, 2.764, 6.293], [8.095, 4.818, 9.625], [5.089, 1.95, 6.021], [6.364, 7.788, 10.94], [2.931, 4.009, 9.579], [7.906, 3.385, 8.894], [1.669, 2.485, 11.358], [3.947, 0.714, 7.922], [0.76, 0.442, 12.801], [9.305, 6.053, 7.444], [10.323, 1.038, 10.248], [6.349, 5.993, 7.399], [1.419, 5.097, 11.352], [6.365, 2.464, 11.043], [7.565, 9.588, 8.893], [6.233, 4.165, 5.462], [3.055, 6.817, 13.109], [6.339, 5.727, 5.792], [6.504, 0.295, 8.667], [4.919, 0.44, 9.206], [3.914, 8.215, 12.887], [2.498, 0.951, 5.777], [7.126, 8.416, 7.874], [6.422, 2.822, 6.33], [9.533, 4.225, 5.568], [0.441, 7.351, 12.2], [5.583, 7.178, 9.662], [3.654, 4.002, 12.197], [4.049, 9.67, 9.824], [5.906, 7.376, 8.104], [0.818, 3.813, 18.671], [7.997, 4.403, 18.428], [4.273, 2.242, 17.607], [7.969, 7.805, 22.443], [2.586, 6.166, 17.333], [0.965, 9.059, 20.858], [2.774, 9.878, 19.149], [0.968, 1.084, 21.053], [2.718, 10.471, 21.342], [4.467, 9.059, 20.86], [5.907, 6.624, 16.419], [9.721, 6.655, 22.866], [2.718, 3.848, 22.813], [7.968, 6.332, 21.056], [9.718, 9.095, 22.815], [4.466, 3.808, 20.857], [6.214, 3.847, 22.812], [6.217, 9.097, 22.818], [2.719, 1.408, 22.867], [1.536, 7.336, 18.461], [3.542, 3.365, 15.147], [2.671, 0.534, 15.105], [2.718, 5.22, 21.342], [9.718, 10.47, 21.344], [9.739, 10.202, 19.248], [0.641, 2.131, 15.367], [9.718, 3.847, 22.811], [6.217, 1.408, 22.871], [0.968, 3.81, 20.857], [6.105, 10.447, 19.23], [1.305, 9.748, 16.688], [2.718, 6.657, 22.869], [6.406, 7.993, 18.313], [7.967, 9.059, 20.86], [4.47, 1.084, 21.052], [0.72, 10.729, 14.73], [5.034, 5.887, 14.807], [4.467, 6.334, 21.053], [4.169, 8.853, 14.335], [6.217, 10.47, 21.346], [1.564, 2.141, 18.112], [0.969, 7.804, 22.44], [3.209, 9.183, 15.967], [7.51, 5.564, 16.929], [4.695, 3.932, 18.729], [7.967, 1.083, 21.057], [6.622, 2.867, 18.245], [4.468, 2.555, 22.44], [6.222, 5.107, 19.289], [7.968, 2.555, 22.442], [4.467, 7.805, 22.442], [6.216, 6.658, 22.866], [2.692, 4.809, 19.127], [4.671, 8.989, 18.777], [7.639, 10.636, 17.119], [9.718, 1.408, 22.867], [0.969, 2.557, 22.44], [9.9, 6.115, 15.14], [1.439, 4.909, 14.193], [0.924, 9.198, 18.607], [6.216, 5.221, 21.342], [1.455, 4.523, 16.829], [9.719, 5.22, 21.341], [2.138, 7.309, 15.638], [9.715, 5.052, 19.282], [9.384, 8.261, 17.589], [7.987, 9.323, 18.588], [0.97, 6.335, 21.05], [-0.257, 4.011, 15.47], [2.714, 9.098, 22.812], [7.967, 3.809, 20.858], [2.578, 2.218, 16.321], [4.457, 5.255, 17.316], [8.65, 3.256, 14.546], [-0.188, 8.79, 14.617], [1.004, 6.876, 14.009], [5.999, 1.136, 17.517], [7.103, 7.897, 15.418], [4.651, 10.171, 17.052], [4.046, 7.738, 17.263], [9.583, 3.556, 17.305], [8.984, 7.766, 15.728], [8.32, 4.493, 12.303], [3.536, 4.91, 13.932]]}, "run_times": ["melt and quench of 2 cells with the learned potential PET-MAD, 64 runs (156 atoms): 2,024 to 5,084 s each on 4 vCPUs (AMD EPYC, Intel Xeon).", "r²SCAN relaxation, 128 runs (156 atoms): 91 to 918 s each on 16 vCPUs (AMD EPYC, Intel Xeon).", "HSE06 single point, 4 runs (156 atoms): 401 to 711 s each on 16 vCPUs (AMD EPYC, Intel Xeon)."]}